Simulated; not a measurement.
{"formula": "Si", "space_group": "Cmcm", "property": "Raman spectrum", "method": {"name": "harmonic modes at Γ, from force constants, Born charges and Raman tensors by perturbation theory in r²SCAN, with Placzek's formula for a powder's areas at 532 nm and 300 K, off resonance", "program": "The DFT code, with our own scripts for the modes, their symmetries and their areas", "known_error": "In our tests on 40 insulators, half of 110 measured Raman lines were met within 1.4%, and nine in ten within 7%; the line of largest area was the one that is measured strongest in 8 of 10 crystals (whose spectra we took from memory), and no efficiency was set against a measured one."}, "notes": ["Strongest means of largest area. Widths aren't calculated, and a narrow line may stand taller.", "Only a few kinds of bond are examined in naming a mode's motion, so it may also stretch others."], "caution": "Some of these results are doubtful; see the notes after them.", "structure": {"cell": {"a": 3.83, "b": 10.719, "c": 12.685}, "sites": [["Si", "8f", 0, 0.0287, 0.0906], ["Si", "8f", 0, 0.2427, 0.0549], ["Si", "8f", 0, 0.4287, 0.1573]], "relaxed_in": "r²SCAN", "starting_structure": "a calculated one from the Materials Project"}, "values": {"lines_allowed_by_symmetry": 18, "strongest_line_cm-1": 481, "strongest_line_percent_of_area": 23, "strongest_line_efficiency_1e-9_per_cm_per_sr": 1100, "total_efficiency_1e-9_per_cm_per_sr": 5000, "lines": [{"frequency_cm-1": 131, "symmetry": "B2g", "area_percent_of_strongest": 4}, {"frequency_cm-1": 131, "symmetry": "B1g", "area_percent_of_strongest": 3}, {"frequency_cm-1": 166, "symmetry": "Ag", "area_percent_of_strongest": 16}, {"frequency_cm-1": 176, "symmetry": "B3g", "area_percent_of_strongest": 29}, {"frequency_cm-1": 255, "symmetry": "B3g", "area_percent_of_strongest": "<1"}, {"frequency_cm-1": 376, "symmetry": "Ag", "area_percent_of_strongest": 40}, {"frequency_cm-1": 399, "symmetry": "B3g", "area_percent_of_strongest": 3}, {"frequency_cm-1": 405, "symmetry": "Ag", "area_percent_of_strongest": 33, "kinetic_energy_and_motion": "stretches Si–Si"}, {"frequency_cm-1": 431, "symmetry": "B3g", "area_percent_of_strongest": "<1", "kinetic_energy_and_motion": "stretches Si–Si"}, {"frequency_cm-1": 448, "symmetry": "B2g", "area_percent_of_strongest": 13, "kinetic_energy_and_motion": "stretches Si–Si"}, {"frequency_cm-1": 449, "symmetry": "B1g", "area_percent_of_strongest": "<1", "kinetic_energy_and_motion": "stretches Si–Si"}, {"frequency_cm-1": 449, "symmetry": "Ag", "area_percent_of_strongest": 53, "kinetic_energy_and_motion": "stretches Si–Si"}, {"frequency_cm-1": 461, "symmetry": "B3g", "area_percent_of_strongest": 24, "kinetic_energy_and_motion": "stretches Si–Si"}, {"frequency_cm-1": 481, "symmetry": "Ag", "area_percent_of_strongest": 100, "kinetic_energy_and_motion": "stretches Si–Si"}, {"frequency_cm-1": 486, "symmetry": "B1g", "area_percent_of_strongest": 20, "kinetic_energy_and_motion": "stretches Si–Si"}, {"frequency_cm-1": 500, "symmetry": "B2g", "area_percent_of_strongest": 22, "kinetic_energy_and_motion": "stretches Si–Si"}, {"frequency_cm-1": 514, "symmetry": "B3g", "area_percent_of_strongest": "<1", "kinetic_energy_and_motion": "stretches Si–Si"}, {"frequency_cm-1": 532, "symmetry": "Ag", "area_percent_of_strongest": 76, "kinetic_energy_and_motion": "stretches Si–Si"}], "optical_modes_by_where_symmetry_allows_them": {"Raman": "6Ag + 3B1g + 3B2g + 6B3g", "infrared": "5B1u + 5B2u + 2B3u", "neither Raman nor infrared": "3Au"}, "mean_electronic_permittivity": 11.38}, "measured": ["Measured on Si (cubic, Fd-3m): electronic permittivity 11.7.", "Measured on Si (diamond, Fd-3m): electronic permittivity 11.9 (298 K)."], "ground_state": {"method": "r²SCAN", "program": "dft", "energy_above_hull_meV_per_atom": 110, "magnetic_order": "none"}, "notes_on_the_results": {"notes": ["The line at 532 cm⁻¹ is 76% as strong as the strongest, so the calculation's error could make them change places.", "In the vibration at 481 cm⁻¹, with the largest move of an atom taken as 0.1 Å, the first-order changes of length include −0.12 to +0.19 Å for Si–Si (2.34 to 2.38 Å long, and changing most at 2.35).", "For the three strongest lines, the sites with at least 15% of the kinetic energy are: Si3 (42%), Si2 (36%) and Si1 (22%) in the Ag line at 481 cm⁻¹; Si3 (36%), Si1 (36%) and Si2 (28%) in the Ag line at 532 cm⁻¹; Si2 (43%), Si1 (29%) and Si3 (28%) in the Ag line at 449 cm⁻¹. An element's sites are numbered in the structure's order.", "With a least direct gap of only 0.78 eV in r²SCAN, the Raman strengths are rough, and in our test a gap of 1.2 eV gave ZnO the wrong strongest line. They grow fast as a gap narrows, so any error in the gap shows in them, and a laser of 2.33 eV that is near the real gap, or above it, gives other strengths, by resonance.", "A separate calculation of its harmonic spectrum, by frozen waves, found no imaginary mode at its own wavevectors.", "The remaining notes are on the crystal's structure and ground state.", "Another structure of this formula, a measured one (COD 4104917) in space group Fd-3m, lies 110 meV per atom below the crystal.", "At its size, the gap in r²SCAN is typically 20 to 40% too narrow, by our tests, and can be under half the real one."]}, "run_times": {"this_property": ["r²SCAN DFPT Γ-point phonons, permittivity and Born charges with their ground state (12 atoms, 180 k-points, 640-point k-mesh for the density and further k-points of its own for the field's response): 2.1 min on 16 vCPUs (AMD EPYC).", "r²SCAN DFPT Raman tensors and χ⁽²⁾ with their ground state (12 atoms, 72 k-points, 484-point k-mesh for the density and further k-points of its own for the field's response): 5.0 min on 16 vCPUs (AMD EPYC).", "Together these used 1.9 vCPU-hours."]}}